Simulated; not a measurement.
{"molecule": "RuCp(allyl)", "what": "The cross section and rate for the ionisation of (allyl)(cyclopentadienyl)ruthenium by electrons, with its polarisability, in the gas", "formula": "C8H10Ru", "ligands": {"Cp": "cyclopentadienyl", "allyl": "allyl"}, "about": "Each species is calculated as one molecule in vacuum, in its lowest form found. Molecules are chosen to fill series, and some have never been made.", "series": ["The ions of MCp(allyl), in the gas", "The ions of Ru(allyl)X, in the gas", "The ions of RuCpX, in the gas", "The ions of RuCp₂₋ₙ(allyl)ₙ, in the gas"], "method": {"structure": "The lowest form found of the neutral, a singlet, from starts that the learned potential OrbMol-v2 proposed. It was relaxed in ωB97X-D3(BJ), in PySCF.", "cross_section": "The binary-encounter-Bethe (BEB) model of Kim and Rudd (Phys. Rev. A 50, 3954), a formula with no fitted constant, on the binding and kinetic energies of Hartree–Fock orbitals from PySCF 2.15.1. Those are in def2-TZVP. The level with the largest share (60%) of the orbital that ωB97X-D3(BJ)'s ion lacks is moved to ωB97M-V's vertical ionisation energy, as is any that lies above that, and the others keep Hartree–Fock's energies, which are often too deep. The rates depend strongly on those levels, so they're rougher than the peak. It's the total over all the ions that a collision gives, but leaves out excitation followed by autoionisation. Orbitals of like energies are listed together. Atoms beyond Ne have that basis uncontracted, and SBKJC core potentials, after Huo and Kim (Chem. Phys. Lett. 319, 576). Ionisation from those cores is left out.", "on_G₀W₀'s_levels": "The same sum, on ωB97X-D3(BJ)'s orbitals in that basis, with their binding energies from PySCF's G₀W₀ (density-fitted, by analytic continuation), and with no level moved. Each estimates a band of the photoelectron spectrum, without spin–orbit coupling, though beyond about 20 eV a real band often breaks up into satellites. Levels that DFT puts deeper than 40 eV only keep DFT's energies, and are marked so. A level's make-up is Löwdin's, in the free atoms' orbitals.", "dipole_and_polarisability": "ωB97M-V without its VV10 term, in PySCF, with all electrons in x2c-TZVPPall and diffuse functions. The polarisability is the electronic part alone, from the dipole in small static fields."}, "checks_against_measurements": ["On 1 measured peak cross section of a transition metal's compound, BEB on Hartree–Fock's levels is off by 0.30 Å² (2.0%), but that is too few to judge. BEB on G₀W₀'s levels is off by 9.7%.", "The rates, and the cross sections away from the peak, aren't checked.", "On 23 measured first photoelectron bands of transition metals' compounds (mostly closed shells), G₀W₀ is off by a mean of 0.25 eV (2.6%) and at most 0.7 eV, which passes the limit of 5% that was set beforehand. Their deeper levels aren't checked.", "On 16 measured polarisabilities (of hydrides, halides, three metallocenes and OsO4), ωB97M-V is off by a mean of 0.31 Å³ (3.6%), which passes the limit of 6% that was set beforehand, as do its trends. It had no case like this one, so this counts as unchecked."], "vertical_ionisation_energy_eV": {"ωB97M-V": 6.96, "PBE0-D3(BJ)": 6.91, "r²SCAN-D4": 6.9, "B2GP-PLYP-D3(BJ)": 7.07}, "Hartree–Fock_orbitals_[binding_eV,kinetic_eV,electrons]": [[7.9, 36.4, 2, "moved to the ionisation energy"], [9.2, 57.3, 2], [9.8, 55.5, 2], [9.9, 41.7, 2], [10.2, 60.2, 2], [10.4, 40.8, 2], [11.6, 31.6, 2], [14.1, 31.2, 4], [14.4, 35.6, 4], [14.6, 29.4, 2], [15.4, 33.5, 4], [15.7, 31.1, 2], [17.6, 28.2, 2], [19.5, 27.0, 2], [20.2, 35.6, 4], [20.6, 32.2, 2], [24.6, 37.8, 2], [26.3, 41.4, 4], [29.1, 39.9, 2], [31.8, 39.0, 2], [59.1, 59.5, 6], [86.5, 37.1, 2], [305.7, 435.9, 16]], "BEB_cross_section_Å²": {"8 eV": 0.298, "10 eV": 0.989, "12 eV": 2.48, "15 eV": 4.98, "20 eV": 9.88, "30 eV": 17.1, "50 eV": 23.0, "70 eV": 24.2, "100 eV": 23.6, "200 eV": 18.8, "500 eV": 11.1, "1000 eV": 6.71}, "its_peak": {"eV": 74, "Å²": 24.2}, "BEB_rate_coefficient_for_Maxwellian_electrons_m³_per_s": {"kT = 2 eV": {"value": 1.4e-15, "with_the_methods'_highest_and_lowest_ionisation_energies": [1.3e-15, 1.5e-15]}, "kT = 3 eV": {"value": 8e-15, "with_the_methods'_highest_and_lowest_ionisation_energies": [7.8e-15, 8.1e-15]}, "kT = 5 eV": {"value": 4e-14, "with_the_methods'_highest_and_lowest_ionisation_energies": [4e-14, 4.1e-14]}, "kT = 10 eV": {"value": 1.8e-13, "with_the_methods'_highest_and_lowest_ionisation_energies": [1.8e-13, 1.8e-13]}}, "on_G₀W₀'s_levels": {"G₀W₀_levels_[binding_eV,kinetic_eV,electrons,make-up]": [[7.0, 47.8, 2, "50% C 2p, 47% Ru 4d"], [7.3, 60.5, 2, "83% Ru 4d"], [7.8, 60.8, 2, "83% Ru 4d"], [8.4, 45.8, 2, "55% C 2p, 43% Ru 4d"], [9.7, 37.1, 2, "79% C 2p"], [10.0, 42.1, 2, "63% C 2p, 31% Ru 4d"], [10.8, 33.4, 2, "80% C 2p"], [13.0, 33.8, 6, "68% C 2p, 26% H 1s"], [13.2, 28.9, 2, "85% C 2p"], [13.2, 37.1, 2, "77% C 2p"], [14.1, 33.2, 6, "66% C 2p, 25% H 1s"], [16.0, 28.5, 2, "62% C 2p, 27% H 1s"], [17.6, 27.3, 2, "52% C 2p, 29% H 1s"], [18.1, 35.2, 6, "44% C 2p, 26% C 2s"], [21.2, 38.8, 2, "49% C 2s, 24% H 1s"], [22.6, 42.3, 4, "55% C 2s, 29% C 2p"], [24.7, 40.7, 2, "65% C 2s"], [26.9, 39.7, 2, "61% C 2s, 24% C 2p"], [51.8, 60.2, 4, "98% Ru 4p", "DFT's"], [52.8, 59.3, 2, "96% Ru 4p", "DFT's"], [75.6, 37.4, 2, "94% Ru 4s", "DFT's"], [279.8, 435.5, 16, "99% C 1s", "DFT's"]], "BEB_cross_section_Å²": {"8 eV": 0.369, "10 eV": 1.8, "12 eV": 3.75, "15 eV": 7.17, "20 eV": 13.1, "30 eV": 21.4, "50 eV": 27.6, "70 eV": 28.6, "100 eV": 27.6, "200 eV": 21.7, "500 eV": 12.6, "1000 eV": 7.64}, "its_peak": {"eV": 70, "Å²": 28.6}, "BEB_rate_coefficient_for_Maxwellian_electrons_m³_per_s": {"kT = 2 eV": 2.1e-15, "kT = 3 eV": 1.1e-14, "kT = 5 eV": 5.5e-14, "kT = 10 eV": 2.3e-13}, "agreement": "Its first level, at 7.04 eV, is 1% above ωB97M-V's vertical ionisation energy without its spin–orbit shift. Its peak is 18% above that on Hartree–Fock's levels, and its rate at kT = 3 eV is 44% above theirs."}, "in_ωB97M-V": {"dipole_moment_D": 0.29, "mean_polarisability_Å³": 18.0}, "atoms_in_ωB97X-D3(BJ)_Å": "Ru 0.000 0.000 0.000; C 0.504 -1.937 -0.913; C -0.053 -2.165 0.382; C -1.383 -1.652 0.445; C -1.638 -1.017 -0.814; C -0.471 -1.193 -1.654; H 1.483 -2.261 -1.261; H 0.469 -2.650 1.209; H -2.064 -1.725 1.290; H -2.565 -0.525 -1.110; H -0.374 -0.856 -2.686; C 1.205 1.578 -0.755; C -0.128 2.051 -0.611; C -0.755 1.875 0.652; H 1.684 1.575 -1.738; H 1.896 1.718 0.095; H -0.731 2.274 -1.498; H -0.142 2.027 1.557; H -1.817 2.105 0.776", "run_times": ["ωB97X-D3(BJ) relaxations of a neutral species, with its vibrations, and its single points in four functionals and with spin–orbit coupling, and its ions at that structure, its Hartree–Fock orbitals and its dipole in small fields, in PySCF (19 atoms): 1,808 s on 8 vCPUs (AMD EPYC).", "ωB97X-D3(BJ) single points of a neutral and its cation, with the neutral's Hartree–Fock orbitals and G0W0 levels, in PySCF (19 atoms): 89 s on 8 vCPUs (AMD EPYC)."]}